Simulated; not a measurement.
{"formula": "BaLaPt2Sb2", "space_group": "P-3m1", "property": "electric field gradients and quadrupole couplings", "method": {"name": "r²SCAN+rVV10", "program": "dft", "known_error": "These runs use's own PAW data, which differ from the ground state's."}, "notes": ["The gradients are for atoms at rest. Vzz is the tensor's principal value of largest size. A coupling is the size of eQVzz/h, for the isotope's tabulated quadrupole moment Q (Stone, IAEA, INDC(NDS)-0833, 2021).", "Spin–orbit coupling is left out, which can move the gradients at and beside Pt and Sb. In our tests it moved some heavy elements' by next to nothing, and Bi's in Bi₂Se₃ by over half.", "We haven't compared a gradient at Pt with measurement, so the known error doesn't cover it."], "caution": "Some of these results are doubtful; see the notes after them.", "values": {"sites": {"Ba": {"Vzz_1e21_V_per_m2": -3.74, "asymmetry": 0.0, "isotope": "137Ba", "quadrupole_coupling_size_MHz": 21.4, "highest_NQR_line_MHz": 10.7}, "La": {"Vzz_1e21_V_per_m2": -2.4, "asymmetry": 0.0, "isotope": "139La", "quadrupole_coupling_size_MHz": 11.9, "highest_NQR_line_MHz": 2.56}, "Pt": {"Vzz_1e21_V_per_m2": 28.2, "asymmetry": 0.0, "Vzz_axis": "along c"}, "Sb": {"Vzz_1e21_V_per_m2": -19.0, "asymmetry": 0.0, "isotope": "121Sb", "quadrupole_coupling_size_MHz": 250, "highest_NQR_line_MHz": 75.0}}}, "structure": {"cell": {"a": 4.551, "c": 9.153}, "sites": [["Ba", "1a", 0, 0, 0], ["La", "1b", 0, 0, 0.5], ["Pt", "2d", "1/3", "2/3", 0.2864], ["Sb", "2d", "1/3", "2/3", 0.7419]], "relaxed_in": "r²SCAN+rVV10", "starting_structure": "a guess, made by putting other elements into another crystal's structure, and relaxing or resizing it with learned potentials"}, "ground_state": {"method": "r²SCAN+rVV10", "program": "dft", "energy_above_hull_meV_per_atom": 0, "magnetic_order": "none"}, "notes_on_the_results": {"notes": ["By Löwdin's projections in the DFT code, Pt's d orbitals hold 9.13 electrons, and dxy + dx²−y² − (dxz + dyz)/2 − dz² is −0.16, with z along the axis of Vzz. These counts move charge from anions to cations, so they compare only between sites with like neighbours, and to about 0.03 electron. A positive imbalance makes Vzz more positive, but uneven p orbitals, which aren't counted, often outweigh it.", "The gradient at Pt is what is left of large parts that cancel.", "At Ba, La and Sb, a coarser mesh of k-points may change the gradient by up to a quarter, or by 0.04 × 10²¹ V/m² where it is small.", "The remaining notes are on the crystal's structure and ground state.", "Spin–orbit coupling takes the ground state's density of states at the Fermi level from 0.26 to 0.35 per eV per atom."]}, "run_times": {"this_property": ["r²SCAN+rVV10 single point with electric field gradients (6 atoms, 2,916 k-points): 56 s on 4 vCPUs (Intel Xeon).", "r²SCAN+rVV10 single point with electric field gradients on a coarser k-mesh as a check (6 atoms, 1,344 k-points): 60 s on 4 vCPUs (Intel Xeon).", "r²SCAN+rVV10 single point (6 atoms, 576 k-points): 26 s on 4 vCPUs (AMD EPYC).", "Together these used 9.5 vCPU-minutes."]}}